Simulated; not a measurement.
{"formula": "Na3ZrV2S6", "space_group": "C2/m", "property": "effective masses", "method": {"name": "r²SCAN without spin–orbit coupling or phonons, as the bare bands' conductivity masses, averaged over each edge's carriers at 300 K", "program": "The DFT code and BoltzTraP2 26.3.1"}, "notes": ["A carrier's mass is the harmonic mean over directions.", "The distance to the next band is the least at one k-point, among the states within 0.1 eV of the edge.", "The masses are averaged over magnetic domains.", "The moments are held in their order, which a real crystal may have lost at 300 K. Another order, even of nearly the same energy, can halve or double a heavy mass.", "Values are capped at 50 mₑ. A heavier mass is only rough, and the interpolation's noise can make it far too light.", "The remaining notes are on the crystal's structure and ground state.", "r²SCAN can choose the wrong magnetic order, or give one to a crystal that really has none."], "caution": "Some of these results are doubtful; see the notes after them.", "values": {"electron_mass_mₑ": 25, "electron_masses_by_direction_mₑ": {"at 9° from [10−1]": 14, "along b": 24, "at 3° from [101]": "over 50"}, "electron_density_of_states_mass_mₑ": 14, "effective_density_of_conduction_states_at_300_K_per_cm3": 1.3e+21, "distance_to_the_next_conduction_band_of_its_spin_eV": 0.75, "hole_mass_mₑ": 4.1, "hole_masses_by_direction_mₑ": {"along b": 3.2, "at 8° from the normal to the bc plane": 3.9, "at 8° from c": 6.4}, "hole_density_of_states_mass_mₑ": 3.4, "effective_density_of_valence_states_at_300_K_per_cm3": 1.5e+20, "distance_to_the_next_valence_band_of_its_spin_eV": 0.04}, "structure": {"cell": {"a": 6.251, "b": 10.97, "c": 6.938, "beta": 107.66}, "sites": [["Na", "2a", 0, 0, 0], ["Na", "4g", 0, 0.3361, 0], ["Zr", "2d", 0, 0.5, 0.5], ["V", "4h", 0, 0.1722, 0.5], ["S", "4i", 0.2277, 0, 0.7099], ["S", "8j", 0.2436, 0.3305, 0.7158]], "relaxed_in": "r²SCAN", "starting_structure": "a calculated one from the Alexandria database"}, "ground_state": {"method": "r²SCAN", "program": "dft", "energy_above_hull_meV_per_atom": 0, "magnetic_order": "antiferromagnetic"}, "notes_on_the_results": {"notes": ["Electrons: 14.0 mₑ at 9° from [10−1], 23.9 along b and 110 at 3° from [101], with a harmonic mean of 24.6. Their density-of-states mass, with all bands and valleys, is 13.7 mₑ. At the edge's own wavevector, the next band of its spin lies 1.06 eV higher. Among the states within 0.1 eV of the edge, that vertical distance falls to about 0.75 eV.", "HSE06 puts a band edge in another valley, so the masses may differ from these.", "The gap of these bands, 0.44 eV, is well under HSE06's, 1.07, but HSE06 can overstate the gaps of such compounds, so either may be the nearer.", "The real crystal may be a metal, without these band edges.", "The magnetic cell is twice as large as the crystal's primitive cell. That folds the bands, so the next band can be the same one, brought from another wavevector.", "The remaining notes are on the crystal's structure and ground state.", "In its magnetic order, a distortion strains the crystal by up to 0.8% and shifts atoms by up to 0.08 Å, which is averaged out in the structure that is given.", "Without a U, the gap in r²SCAN of a compound with moments on an open d shell can be several times too narrow."], "on_the_method": {"known_error": "We have no test on magnets or on bands as narrow as its electrons' and holes', whose masses depend strongly on the functional, and whose real carriers often hop as small polarons."}}, "run_times": {"this_property": ["r²SCAN single point with band energies, 5 runs (24 atoms, 96 k-points, spin-polarised): from 75 s (bands at 46 k-points) to 4.2 min (bands at 320 k-points) on 16 vCPUs (Intel Xeon), summing to 13 min.", "BoltzTraP2, band interpolation and Boltzmann transport (24 atoms, 12 bands, 374 irreducible k-points): 11 s on 4 vCPUs (AMD EPYC).", "Together these used 3.5 vCPU-hours."]}}